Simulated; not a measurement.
{"material": "amorphous Co₇₆Cr₁₂P₁₂", "family": "amorphous magnetic alloys rich in chromium", "design": {"base": "Co", "second": "Cr", "second_percent": 12, "third": "P", "third_percent": 12, "fourth": null, "fourth_percent": 0}, "nominal_atomic_percent": {"Co": 76.0, "Cr": 12.0, "P": 12.0}, "method": "One cell of this glass, which learned potentials quenched from the melt and DFT then relaxed. One cell's values scatter about the glass's. So fast a quench leaves more disorder than a real glass has, and the composition may really crystallise or unmix. VASP then calculated the cells in r²SCAN at one k-point, with collinear spin from a ferromagnetic start. A cell counts as relaxed if no force is over 0.15 eV/Å. A learned potential proposes how the ions follow a strain, and directions in which it slides are pinned. That can leave one cell's modulus a fifth too high. The moduli are Voigt's averages, an upper bound. Neighbours are counted within the mean of their solid-angle shells (but within 0.4 Å of the sum of their covalent radii for a pair of B or P with B, Si, P or Ge), and their means are over the atoms. The mean bond length averages each kind of bond's median. The formation energy is from the elements' crystals and molecules, whose runs had their own cutoff and k-meshes, with no correction.", "check_against_measurements": {"summary": "No magnetisation of this sort of alloy was compared with measurement. The spins were held collinear, and each calculation started from a ferromagnet. No other arrangement was tried, so this may not be even the calculation's own lowest state. A real alloy of this sort may be non-collinear, a spin glass or not ferromagnetic at all, so its magnetisation may be far lower, and its density and stiffness may differ with that. Two iron alloys with only 5% Cr came out 0.31 and 0.35 T above their measured magnetisations, and two glasses with Cr and Mo about a quarter too soft.", "properties": {}}, "caution": "Some of these results are doubtful; see the notes after them.", "atoms_in_the_cell": {"Co": 76, "Cr": 12, "P": 12}, "density_g_per_cm3": 8.105, "youngs_modulus_gpa": 132.394, "mean_coordination": 12.14, "mean_bond_length_angstrom": 2.504, "formation_energy_ev_per_atom": 0.051, "bulk_modulus_gpa": 167.332, "shear_modulus_gpa": 48.385, "failures": ["The run was lost."], "structure_from_the_learned_potential": {"cubic_cell_side_angstrom": 10.322, "positions_angstrom": {"Co": [[7.47, 0.065, 1.691], [7.319, 4.735, 9.971], [6.782, 3.223, 6.647], [6.387, 8.455, 5.641], [1.66, 2.504, 6.263], [3.73, 6.117, 8.558], [5.313, 2.651, 4.575], [4.856, 0.565, 9.463], [5.062, 4.335, 0.532], [4.247, 10.167, 7.071], [9.539, 3.192, 6.682], [7.978, 8.026, 2.337], [6.897, 4.304, 4.443], [0.81, 6.438, 0.705], [8.953, 5.328, 5.462], [2.89, 6.197, 5.029], [4.808, 4.686, 3.111], [4.503, 8.468, 8.797], [6.074, 6.492, 1.776], [8.824, 7.242, 7.107], [2.99, 9.93, 0.19], [2.133, 5.358, 2.87], [4.371, 8.127, 0.918], [5.923, 2.89, 9.123], [1.657, 8.446, 1.62], [6.519, 7.382, 7.952], [8.168, 6.867, 9.449], [1.452, 0.753, 4.042], [5.543, 0.644, 3.346], [2.089, 7.156, 7.238], [4.828, 4.817, 5.704], [9.535, 3.106, 1.081], [3.41, 5.944, 0.834], [9.408, 0.707, 0.35], [8.396, 9.478, 6.281], [5.553, 1.977, 1.205], [2.594, 4.671, 6.852], [6.827, 6.02, 6.186], [10.243, 9.114, 4.595], [3.872, 7.064, 2.913], [2.485, 8.884, 5.483], [2.701, 1.439, 8.426], [8.372, 7.572, 4.694], [4.185, 2.751, 6.827], [8.684, 5.874, 1.313], [5.646, 4.949, 8.02], [8.82, 9.287, 8.752], [0.157, 7.36, 8.839], [6.96, 4.187, 1.988], [5.769, 6.578, 4.236], [4.476, 7.234, 6.515], [6.52, 9.635, 7.868], [8.188, 4.89, 7.773], [9.113, 3.969, 3.437], [0.164, 0.96, 8.277], [1.413, 0.695, 1.657], [0.296, 8.954, 7.025], [7.915, 9.979, 3.992], [2.422, 7.696, 9.803], [7.271, 0.785, 9.607], [3.552, 1.05, 5.091], [0.898, 4.619, 4.956], [10.221, 6.948, 3.044], [1.589, 4.018, 0.463], [8.849, 2.807, 8.996], [1.017, 3.389, 8.417], [2.332, 9.348, 8.187], [9.754, 4.986, 9.606], [3.476, 1.81, 2.84], [1.229, 2.974, 2.821], [9.901, 9.545, 2.354], [6.294, 0.597, 5.655], [10.033, 0.804, 5.856], [5.613, 6.5, 9.878], [9.526, 1.392, 2.929], [3.191, 2.044, 0.383]], "Cr": [[5.854, 8.626, 2.981], [3.064, 3.564, 4.606], [7.32, 2.178, 2.986], [3.3, 9.632, 2.938], [3.551, 3.751, 8.976], [6.675, 8.695, 10.311], [0.181, 5.4, 7.219], [0.728, 9.56, 9.944], [9.457, 8.206, 0.562], [8.184, 1.188, 7.405], [8.04, 2.06, 4.969], [0.471, 6.989, 5.519]], "P": [[5.074, 10.189, 1.292], [3.298, 3.731, 1.847], [0.074, 2.58, 4.65], [1.809, 0.377, 6.542], [5.783, 1.393, 7.614], [0.191, 4.845, 2.018], [0.907, 1.965, 10.164], [4.602, 9.371, 4.894], [1.858, 7.742, 3.693], [7.796, 5.953, 3.323], [7.508, 2.61, 0.481], [1.686, 5.521, 9.108]]}}, "structure_relaxed_by_dft": {"cubic_cell_side_angstrom": 10.39, "positions_angstrom": {"Co": [[7.775, 10.33, 1.873], [7.566, 4.709, 10.07], [6.641, 3.304, 6.569], [6.426, 8.565, 5.754], [1.582, 2.546, 6.315], [3.983, 6.128, 8.447], [5.299, 2.735, 4.617], [4.637, 0.7, 9.366], [5.411, 4.364, 0.555], [4.354, 10.069, 6.975], [9.62, 3.129, 6.898], [8.215, 8.111, 2.534], [6.845, 4.437, 4.421], [0.858, 6.496, 0.617], [8.967, 5.382, 5.457], [2.976, 6.263, 5.053], [4.786, 4.714, 3.063], [4.587, 8.488, 8.843], [6.121, 6.512, 1.88], [8.892, 7.285, 7.161], [3.103, 9.888, 0.156], [2.212, 5.443, 2.792], [4.455, 8.168, 0.918], [6.216, 2.824, 9.075], [1.856, 8.297, 1.597], [6.604, 7.489, 8.064], [8.335, 6.754, 9.35], [1.428, 0.787, 4.093], [5.438, 0.699, 3.254], [2.22, 7.232, 7.308], [4.802, 4.898, 5.935], [9.408, 3.185, 1.233], [3.573, 5.899, 0.778], [9.298, 0.685, 0.299], [8.445, 9.555, 6.431], [5.13, 2.026, 1.016], [2.604, 4.726, 6.889], [6.887, 6.06, 6.293], [10.298, 9.175, 4.646], [3.909, 7.109, 2.89], [2.487, 8.978, 5.488], [2.601, 1.391, 8.417], [8.415, 7.68, 4.826], [4.075, 2.804, 6.889], [8.752, 5.988, 1.297], [5.851, 4.899, 8.174], [8.785, 9.319, 8.776], [0.232, 7.373, 8.844], [7.144, 4.348, 2.063], [5.619, 6.617, 4.389], [4.484, 7.433, 6.511], [6.487, 9.751, 8.033], [8.219, 4.754, 7.788], [9.201, 4.081, 3.485], [0.106, 1.056, 8.198], [1.351, 0.65, 1.704], [0.293, 9.091, 7.143], [8.077, 10.163, 4.188], [2.54, 7.652, 9.779], [7.003, 0.634, 9.996], [3.58, 1.087, 5.098], [0.882, 4.75, 4.818], [10.32, 6.83, 3.165], [1.548, 4.101, 0.5], [8.985, 2.806, 9.217], [1.051, 3.346, 8.541], [2.42, 9.391, 8.174], [9.903, 5.0, 9.695], [3.393, 1.887, 2.806], [1.176, 3.022, 2.77], [10.154, 9.547, 2.403], [6.302, 0.661, 5.567], [10.005, 0.833, 5.815], [5.715, 6.5, 9.975], [9.631, 1.343, 3.013], [2.731, 1.87, 0.373]], "Cr": [[5.975, 8.734, 3.062], [3.009, 3.602, 4.556], [7.237, 2.183, 2.952], [3.294, 9.776, 2.893], [3.642, 3.727, 9.284], [6.941, 8.522, 0.237], [0.229, 5.382, 7.288], [0.771, 9.679, 9.979], [9.513, 8.252, 0.524], [8.031, 1.344, 7.547], [8.15, 2.287, 5.014], [0.52, 7.063, 5.629]], "P": [[5.437, 10.181, 1.183], [3.448, 3.692, 1.516], [0.098, 2.674, 4.682], [1.758, 0.38, 6.496], [5.682, 1.43, 7.524], [0.203, 4.934, 2.001], [0.573, 2.094, 10.304], [4.617, 9.397, 4.837], [1.86, 7.818, 3.724], [7.877, 6.071, 3.375], [7.376, 2.598, 0.559], [1.863, 5.454, 9.115]]}}, "notes_on_the_results": {"known_limit": "This method's moduli of metallic glasses are probably too high for r²SCAN, because DFT's stresses are taken along the ions' moves that a learned potential proposes. "}, "run_times": ["melt and quench on the learned potential PET-OMat-S 1.0 (with VASP's single points, to correct its pressure), 4 runs (100 atoms): 2,896 to 8,639 s each on 16 vCPUs (AMD EPYC, Intel Xeon).", "r²SCAN relaxation in VASP, 4 runs (100 atoms): 5,573 to 10,610 s each on 16 vCPUs (AMD EPYC, Intel Xeon).", "r²SCAN elastic constants in VASP, 3 runs (100 atoms): 3,775 to 13,678 s each on 16 vCPUs (AMD EPYC).", "r²SCAN elastic constants in VASP, with no result: 4,348 s on 16 vCPUs (AMD EPYC)."]}